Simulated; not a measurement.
{"formula": "Ta5Mn4Ru", "space_group": "P4/mmm", "property": "optical response and colour of a metal", "method": {"name": "r²SCAN", "program": "dft", "known_error": "In our tests on 21 metals, its reflectance near 633 nm missed the measured one by 4 percentage points in the median, but by 19 to 28 in copper, TiN and AuAl₂, and in an earlier test by 38 in VN."}, "notes": ["The spectrum is that of independent particles, without local fields or spin–orbit coupling. The free electrons' damping isn't calculated, but taken as 0.1 eV. The transitions between bands are smeared by 0.1 eV, and their lifetimes, which would smooth peaks and dips, are left out.", "A reflectance is a flat surface's at normal incidence, and the colour is that of its mirror reflection in daylight. They and ε are means over polarisations. The film is free-standing and has that mean ε, and the sunlight is AM1.5G. The sphere is far smaller than the wavelength, and a value for a range is a mean over photon energy.", "The lowest plasmon is taken as the first energy at which ε₁ rises through zero with an ε₂ under 2, or under 5 if that zero is sharp. The strongest peak of energy loss can lie far higher. Over 8 eV ε₁ often grazes zero, so the plasmon can be many eV wide, and another zero could have counted. Its energy hasn't been tested against measurement."], "structure": {"cell": {"a": 3.064, "c": 15.372}, "sites": [["Ta", "1a", 0, 0, 0], ["Ta", "2g", 0, 0, 0.1966], ["Ta", "2g", 0, 0, 0.3929], ["Mn", "2h", 0.5, 0.5, 0.099], ["Mn", "2h", 0.5, 0.5, 0.2977], ["Ru", "1d", 0.5, 0.5, 0.5]], "relaxed_in": "r²SCAN", "starting_structure": "a calculated one from the Open Quantum Materials Database"}, "values": {"unscreened_plasma_energy_of_free_electrons_eV": 4.04, "least_unscreened_plasma_energy_over_polarisations_eV": 3.4, "polarisation_of_plasmon_and_onset": "across c", "lowest_plasmon_eV": 22.38, "interband_onset_eV": null, "reflectance_percent": {"450 nm": 58, "550 nm": 58, "633 nm": 57, "650 nm": 57}, "permittivity_at_633_nm": {"ε1": 20, "ε2": 34}, "interband_ε2": {"0.5 eV": 23, "0.75 eV": 16, "1 eV": 16, "1.25 eV": 18, "1.5 eV": 23, "2 eV": 34, "3 eV": 28, "5 eV": 16}, "colour_CIELAB": {"L*": 81, "a*": -1, "b*": 0, "C*": 1}, "sunlight_absorbed_by_an_opaque_piece_percent": 44, "daylight_through_a_10_nm_film_percent": 12, "width_of_hyperbolic_range_eV": 0.0, "absorption_of_a_small_sphere_in_water_um2_per_um3": {"400 to 700 nm": 7.1, "700 to 1350 nm": 2.7}, "mean_interband_ε2_from_800_to_2500_nm": 18}, "ground_state": {"method": "r²SCAN", "program": "dft", "energy_above_hull_meV_per_atom": 2, "magnetic_order": "none"}, "notes_on_the_results": {"notes": ["The free electrons' plasma energy is 4.04 eV (4.3 across c and 3.4 along c). The plasmon is given for light polarised across c, where the crystal conducts best. That polarisation's ε₁ first rises through zero at 0.74 eV, but with an ε₂ of 20 that is too damped to count as a plasmon. The lowest zero that is sharp, or has little loss, is the plasmon at 22.38 eV.", "Up to 8 eV, the mean ε₂ of the transitions between bands has a local peak of 34 at 2.2 eV. For light polarised across c, the ε₂ of the transitions between bands is already over 1 at 0.3 eV, the lowest energy that is looked at, so no onset is given. A clear window, in which it stays under 1 just above the plasmon, is looked for only where the plasmon lies under 5 eV.", "Between 0.5 and 5 eV, a small sphere of it in water absorbs with its most prominent peak at 0.76 eV, where its cross-section for each volume is 4.0 μm² per μm³ and ε is 1.3 + 19i. By 5 eV that cross-section has risen further, to 34. The sphere's plasmon needs ε₁ near −3.5 and a small ε₂.", "From 3.16 eV to 3.30 eV, ε₁ is negative for one polarisation and positive for another, and that is the widest of several such stretches. But to count as hyperbolic it has to be larger in size than ε₂ in both, and no such range is 0.05 eV wide. Within that stretch it comes nearest at 3.21 eV, where ε is −0.74 + 27i across c and 0.82 + 26i along c."]}, "run_times": {"this_property": ["r²SCAN single point with independent-particle optics (10 atoms, 392 k-points, 167 bands, k·p interpolation between the k-points): 2.0 min on 4 vCPUs (AMD EPYC)."]}}